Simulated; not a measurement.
{"formula": "Sr2CaPt4Zn3", "space_group": "P-4m2", "property": "Bader charges", "method": {"name": "r²SCAN, with Bader's analysis of the density", "program": "our DFT code", "known_error": "In our tests on over 100 crystals, our DFT code's and VASP's mean charges of an element differed by 0.01 e in the median, and by about 0.3 e at most, in perchlorates, where our DFT code's match a calculation with all the electrons."}, "notes": ["Sites are numbered by element in the order of the structure's list, and are given only where an element's atoms differ by 0.05 e or more.", "A Bader charge is not an oxidation state: in a salt it's usually smaller, and in an alloy it also counts how the atoms share the space.", "Our own script averages the atoms' charges, and gives any maximum of the density on a bond between two like atoms of a non-metal or metalloid to those atoms.", "Electrons between the atoms, as in an electride, count as an atom's unless the density has a maximum there.", "The values leave out spin–orbit coupling."], "structure": {"cell": {"a": 4.311, "c": 11.243}, "sites": [["Sr", "2g", 0, 0.5, 0.2732], ["Ca", "1a", 0, 0, 0], ["Pt", "1c", 0.5, 0.5, 0.5], ["Pt", "1d", 0, 0, 0.5], ["Pt", "2g", 0, 0.5, 0.8449], ["Zn", "1b", 0.5, 0.5, 0], ["Zn", "2g", 0, 0.5, 0.6195]], "relaxed_in": "r²SCAN", "starting_structure": "a calculated one from the Alexandria database"}, "values": {"mean_charges_e": {"Sr": 1.43, "Ca": 1.3, "Pt": -1.2, "Zn": 0.21}, "charges_of_unlike_sites_e": {"Pt1": -0.86, "Pt2": -0.87, "Pt3": -1.53, "Zn1": 0.0, "Zn2": 0.32}, "mean_basin_volumes_Å3": {"Sr": 18.6, "Ca": 13.0, "Pt": 27.9, "Zn": 15.8}}, "ground_state": {"method": "r²SCAN", "program": "our DFT code", "energy_above_hull_meV_per_atom": 77, "magnetic_order": "none"}, "notes_on_the_results": {"notes": ["The remaining notes are on the crystal's structure and ground state.", "Spin–orbit coupling takes the ground state's density of states at the Fermi level from 0.40 to 0.32 per eV per atom."]}, "run_times": {"this_property": ["Our DFT code, r²SCAN single point with Bader charges (10 atoms, 384 k-points): 44 s on 4 vCPUs (Intel Xeon)."]}}